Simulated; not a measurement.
{"formula": "Pd5Au2Zn", "space_group": "I4/mmm", "property": "Bader charges", "method": {"name": "r²SCAN, with Bader's analysis of the density", "program": "our DFT code", "known_error": "In our tests on over 100 crystals, our DFT code's and VASP's mean charges of an element differed by 0.01 e in the median, and by about 0.3 e at most, in perchlorates, where our DFT code's match a calculation with all the electrons."}, "notes": ["Sites are numbered by element in the order of the structure's list, and are given only where an element's atoms differ by 0.05 e or more.", "A Bader charge is not an oxidation state: in a salt it's usually smaller, and in an alloy it also counts how the atoms share the space.", "Our own script averages the atoms' charges, and gives any maximum of the density on a bond between two like atoms of a non-metal or metalloid to those atoms.", "Electrons between the atoms, as in an electride, count as an atom's unless the density has a maximum there.", "The values leave out spin–orbit coupling."], "caution": "The crystal's structure or ground state is in some doubt; see the notes after the results.", "structure": {"cell": {"a": 5.579, "c": 7.886}, "sites": [["Pd", "2a", 0, 0, 0], ["Pd", "8f", 0.25, 0.25, 0.25], ["Au", "4c", 0, 0.5, 0], ["Zn", "2b", 0, 0, 0.5]], "relaxed_in": "r²SCAN", "starting_structure": "a calculated one from the Alexandria database"}, "values": {"mean_charges_e": {"Pd": -0.04, "Au": -0.25, "Zn": 0.67}, "charges_of_unlike_sites_e": {"Pd1": 0.04, "Pd2": -0.05}, "mean_basin_volumes_Å3": {"Pd": 15.3, "Au": 17.6, "Zn": 11.3}}, "ground_state": {"method": "r²SCAN", "program": "our DFT code", "energy_above_hull_meV_per_atom": 26, "magnetic_order": "none"}, "notes_on_the_results": {"notes": ["The remaining notes are on the crystal's structure and ground state.", "Another structure of this formula, one from Alexandria in space group Pbam, lies 11 meV per atom below the crystal."]}, "run_times": {"this_property": ["Our DFT code, r²SCAN single point with Bader charges (8 atoms, 9×9×9 k-mesh): 43 s on 4 vCPUs (Intel Xeon)."]}}